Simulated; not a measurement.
{"material": "Zr5Sb3Se", "space_group": "P6_3/mcm (193)", "method": "Plane-wave PAW DFT in our DFT code, on a perfect, fully ordered crystal, which may really be disordered, or stable only at another pressure or temperature. The main method, r²SCAN, relaxed it at 0 K within its space group, and searched its primitive cell for a lower electronic or magnetic state. Its Fermi surface is in r²SCAN, PBEsol, LAK (the meta-GGA of Lebeda, Aschebrock and Kümmel), HSE06 and r²SCAN with spin–orbit coupling, all from that structure and any moments, with no further search. Spin–orbit coupling is left out unless it's named. The interpolated bands were cut into sheets at a row of energies, for a thermal mean at 295 K, and Chambers's formula was summed over the electrons' semiclassical orbits on them, without magnetic breakdown. Except in any section on phonons, the scattering isn't calculated. Every state is assumed to have either the same mean free path λ or the same relaxation time, whose size then cancels from the weak-field Hall coefficient. In r²SCAN, PBEsol, LAK, HSE06 and r²SCAN with spin–orbit coupling the sheets are the program's coarser ones, since the run with the usual ones failed. The Hall tensors for assumed scattering in r²SCAN, PBEsol, LAK, HSE06 and r²SCAN with spin–orbit coupling, at 295 K, and any bands' parts of them, come instead from further runs, in which our own code summed the weak-field limit of Chambers's formula over the sheets' triangles, with no orbits. Those sheets were cut at the usual accuracy, though in PBEsol and HSE06 without the program's optional refinement.", "definitions": "The Hall tensor R is that of E = (R B) × J, and is negative for electrons. Its mean is a third of its trace. The Hall density is 1/|eR|, from that mean, and counts the carriers only for a single round pocket. ρλ is the resistivity times an equal path, and its mean is that of the mean conductivity. The Hall mobility is the size of the mean R over the mean resistivity, so in an anisotropic metal it mixes directions. It's left out where the anisotropy is extreme, or puts it above the mobility for every choice of axes. The ballistic conductance is per area of the named plane. x lies along a, y in the plane of a and b, and z at right angles to both.", "tests": "Our tests, as shares of a Hall tensor's largest component (or of 0.5e-10 m³/C, if that is more), for assumed scattering: in the main method, finer meshes and sheets moved about 4,000 metals' tensors at 0 K by a median 0.3%, about one in 100 by over 10%, and the worst by 56%. Our own sum over the triangles stands in for the orbits where the usual sheets failed, where ρλ differs over tenfold between directions, or where the tensors at 0 and 295 K lie very far apart. In PBEsol, VASP with BoltzTraP2 repeated 131 cells of up to 8 atoms within a median 2.5% for equal paths and 5% for equal times, though a tenth were over about 20% off, and the worst 73%. The finer settings moved the mean transverse magnetoresistance at 100 T nm by a median 0.3% of itself and up to 20%, where it's over 0.001%. HSE06's k-mesh is twice as coarse as the others', and neither it nor the phonons' meshes were tested.", "lab_check": "Our Hall coefficients missed their lab check, which was fixed beforehand for equal paths. In 15 nonmagnetic compounds at room temperature, two of them silicides and none an aluminide, the main method's differed from the measured ones by a median 59%, with one sign wrong, and 5 of 14 elements' signs were wrong too. For equal times the compounds' differed by 57%, with no sign wrong. With the phonons' own scattering they differed by 39%, with no sign wrong, in the 14 that gave a value. Most of the measurements are of films or were read off figures, and three doubtful ones were left out. Other studies of three of our worst misses, which we looked for only afterwards, differ from those used by up to tenfold and lie nearer to ours, so these figures may overstate our errors up to twofold.", "series": ["Crystals in P6_3/mcm with 6 Sb, 4+6 Zr and 2 X in the primitive cell: Hall coefficients"], "doubts": ["Some of these results are doubtful; see the notes after them."], "with_the_phonons'_scattering": "Its phonons weren't calculated, so its stability is unchecked too.", "Hall_coefficient_at_295_K_for_assumed_scattering_1e-10_m3_C": {"r²SCAN": {"equal_mean_free_paths": {"field along a": -1.22, "field along c": 9.1, "mean": 2.22}, "equal_relaxation_times": {"field along a": -0.324, "field along c": 10.8, "mean": 3.4}}, "PBEsol": {"equal_mean_free_paths": {"field along a": 0.709, "field along c": 7.6, "mean": 3.01}, "equal_relaxation_times": {"field along a": -0.86, "field along c": 6.94, "mean": 1.74}}, "LAK": {"equal_mean_free_paths": {"field along a": -2.13, "field along c": 7.96, "mean": 1.23}, "equal_relaxation_times": {"field along a": -0.583, "field along c": 10.1, "mean": 2.97}}, "HSE06": {"equal_mean_free_paths": {"field along a": -2.56, "field along c": 10.8, "mean": 1.89}, "equal_relaxation_times": {"field along a": -1.17, "field along c": 12.1, "mean": 3.24}}, "r²SCAN with spin–orbit coupling": {"equal_mean_free_paths": {"field along a": -0.492, "field along c": 6.94, "mean": 1.98}, "equal_relaxation_times": {"field along a": 1.88, "field along c": 10.6, "mean": 4.78}}}, "its_mean_for_equal_paths": {"sign": "All 5 methods with a value have it positive, though they share that assumption.", "range_across_methods_1e-10_m3_C": 1.78, "as_percent_of_their_mean_size": 86.0}, "from_that_mean": {"r²SCAN": {"sign": "as of holes", "Hall_density_1e22_per_cm3": 2.81, "Hall_density_per_atom": 0.605, "Hall_mobility_for_each_nm_of_path_cm2_V_s": 1.11}, "PBEsol": {"sign": "as of holes", "Hall_density_1e22_per_cm3": 2.08, "Hall_density_per_atom": 0.447, "Hall_mobility_for_each_nm_of_path_cm2_V_s": 1.55}, "LAK": {"sign": "as of holes", "Hall_density_1e22_per_cm3": 5.07, "Hall_density_per_atom": 1.09, "Hall_mobility_for_each_nm_of_path_cm2_V_s": 0.591}, "HSE06": {"sign": "as of holes", "Hall_density_1e22_per_cm3": 3.3, "Hall_density_per_atom": 0.711, "Hall_mobility_for_each_nm_of_path_cm2_V_s": 0.906}, "r²SCAN with spin–orbit coupling": {"sign": "as of holes", "Hall_density_1e22_per_cm3": 3.15, "Hall_density_per_atom": 0.678, "Hall_mobility_for_each_nm_of_path_cm2_V_s": 0.923}}, "by_band_in_r²SCAN_for_equal_paths": {"about": "The bands near the Fermi level, upwards in energy, but for those with next to no part. Two that a screw axis sticks together on a face of the zone count as one.", "bands": [{"percent_of_the_conductivity": 20.0, "part_of_the_mean_Hall_coefficient_1e-10_m3_C": 4.28}, {"percent_of_the_conductivity": 73.8, "part_of_the_mean_Hall_coefficient_1e-10_m3_C": -0.466}, {"percent_of_the_conductivity": 6.2, "part_of_the_mean_Hall_coefficient_1e-10_m3_C": -1.59}]}, "magnetoresistance": {"about": "The rise of the resistivity in a field, in % and to no finer than 0.001, for equal paths. It depends only on the field times the path. A mean is over fields and currents along x, y and z. These values have no lab check.", "transverse_mean": {"r²SCAN": {"100 T nm": 4.9, "1000 T nm": 90.0}, "PBEsol": {"100 T nm": 4.6, "1000 T nm": 84.0}, "LAK": {"100 T nm": 5.0, "1000 T nm": 93.0}, "HSE06": {"100 T nm": 5.1, "1000 T nm": 94.0}, "r²SCAN with spin–orbit coupling": {"100 T nm": 4.8, "1000 T nm": 95.0}}, "longitudinal_mean": {"r²SCAN": {"100 T nm": 2.6, "1000 T nm": 33.0}, "PBEsol": {"100 T nm": 2.4, "1000 T nm": 28.0}, "LAK": {"100 T nm": 2.7, "1000 T nm": 33.0}, "HSE06": {"100 T nm": 2.9, "1000 T nm": 38.0}, "r²SCAN with spin–orbit coupling": {"100 T nm": 2.1, "1000 T nm": 29.0}}, "in_r²SCAN_at_100_T_nm": {"field along x": {"current along x": 3.4, "current along y": 6.9, "current along z": 4.4}, "field along y": {"current along x": 6.9, "current along y": 3.4, "current along z": 4.5}, "field along z": {"current along x": 3.2, "current along y": 3.2, "current along z": 1.2}}}, "Fermi_surface": {"r²SCAN": {"rho_lambda_1e-16_ohm_m2": {"along a": 25.4, "along c": 14.0, "mean": 20.0}, "mean_speed_1e5_m_s": 3.75, "ballistic_conductance_1e15_S_m2": {"(0001)": 0.456, "(10-10)": 0.314, "(11-20)": 0.316, "(10-11)": 0.419}}, "PBEsol": {"rho_lambda_1e-16_ohm_m2": {"along a": 24.8, "along c": 13.5, "mean": 19.4}, "mean_speed_1e5_m_s": 3.53, "ballistic_conductance_1e15_S_m2": {"(0001)": 0.479, "(10-10)": 0.324, "(11-20)": 0.328, "(10-11)": 0.431}}, "LAK": {"rho_lambda_1e-16_ohm_m2": {"along a": 26.2, "along c": 14.8, "mean": 20.8}, "mean_speed_1e5_m_s": 3.82, "ballistic_conductance_1e15_S_m2": {"(0001)": 0.433, "(10-10)": 0.301, "(11-20)": 0.304, "(10-11)": 0.401}}, "HSE06": {"rho_lambda_1e-16_ohm_m2": {"along a": 26.7, "along c": 14.5, "mean": 20.9}, "mean_speed_1e5_m_s": 4.37, "ballistic_conductance_1e15_S_m2": {"(0001)": 0.433, "(10-10)": 0.297, "(11-20)": 0.3, "(10-11)": 0.404}}, "r²SCAN with spin–orbit coupling": {"rho_lambda_1e-16_ohm_m2": {"along a": 27.2, "along c": 15.1, "mean": 21.5}, "mean_speed_1e5_m_s": 3.46, "ballistic_conductance_1e15_S_m2": {"(0001)": 0.427, "(10-10)": 0.291, "(11-20)": 0.294, "(10-11)": 0.388}}}, "at_0_K": {"Hall_coefficient_1e-10_m3_C": {"r²SCAN": {"equal_mean_free_paths": {"field along a": -4.23, "field along c": 4.11, "mean": -1.45}, "equal_relaxation_times": {"field along a": -0.52, "field along c": 9.09, "mean": 2.68}}}, "largest_change_of_a_component_with_finer_meshes_and_sheets_in_r²SCAN": {"equal_mean_free_paths": {"1e-10_m3_C": 0.019, "percent_of_the_largest_component": 0.4}, "equal_relaxation_times": {"1e-10_m3_C": 0.038, "percent_of_the_largest_component": 0.4}}}, "copper_calculated_likewise": {"Hall_coefficient_at_295_K_1e-10_m3_C": {"with_the_phonons'_scattering": {"r²SCAN": -0.399, "PBEsol": -0.389, "RPBE": -0.477}, "equal_mean_free_paths": {"r²SCAN": -0.357, "PBEsol": -0.358, "LAK": -0.35, "HSE06": -0.375}, "equal_relaxation_times": {"r²SCAN": -0.452, "PBEsol": -0.453, "LAK": -0.444, "HSE06": -0.472}}, "transverse_magnetoresistance_at_100_T_nm_percent": {"r²SCAN": 0.027, "PBEsol": 0.027, "LAK": 0.027, "HSE06": 0.028}}, "structure_in_r²SCAN": {"conventional_cell": {"lengths_A": [8.5598, 8.5598, 6.1139], "angles_deg": [90.0, 90.0, 120.0]}, "primitive_vectors_A": [[8.5598, 0.0, 0.0], [-4.2799, 7.413, 0.0], [0.0, 0.0, 6.1139]], "fractional_sites": [["Zr", 0.3333, 0.6667, 0.0], ["Zr", 0.6667, 0.3333, 0.5], ["Zr", 0.6667, 0.3333, 0.0], ["Zr", 0.3333, 0.6667, 0.5], ["Zr", 0.2629, 0.0, 0.25], ["Zr", 0.0, 0.2629, 0.25], ["Zr", 0.7371, 0.7371, 0.25], ["Zr", 0.7371, 0.0, 0.75], ["Zr", 0.0, 0.7371, 0.75], ["Zr", 0.2629, 0.2629, 0.75], ["Sb", 0.6053, 0.0, 0.25], ["Sb", 0.0, 0.6053, 0.25], ["Sb", 0.3947, 0.3947, 0.25], ["Sb", 0.3947, 0.0, 0.75], ["Sb", 0.0, 0.3947, 0.75], ["Sb", 0.6053, 0.6053, 0.75], ["Se", 0.0, 0.0, 0.0], ["Se", 0.0, 0.0, 0.5]]}, "notes_on_the_results": {"doubts": ["In HSE06 the program warned of a possible lower state, with a gap or unpaired spins, though true metals can get that warning too. None was searched for."]}, "run_times": ["r²SCAN relaxation of the crystal, with a search for lower electronic states, in our DFT code (18 atoms): 147 s on 32 vCPUs (AMD EPYC).", "r²SCAN Fermi sheets at 295 K, with their orbits in a magnetic field, in our DFT code, in which at least one calculation stopped for want of memory: 110 s on 16 vCPUs (AMD EPYC).", "r²SCAN Fermi sheets at 295 K, with their orbits in a magnetic field, in our DFT code (18 atoms): 194 s on 16 vCPUs (AMD EPYC).", "r²SCAN Fermi sheets at 0 K, with their orbits in a magnetic field, in our DFT code, 2 runs (18 atoms): 99 to 163 s each on 16 vCPUs (AMD EPYC, Intel Xeon).", "PBEsol Fermi sheets at 295 K, with their orbits in a magnetic field, in our DFT code, in which at least one calculation stopped for want of memory: 131 s on 16 vCPUs (AMD EPYC).", "PBEsol Fermi sheets at 295 K, with their orbits in a magnetic field, in our DFT code (18 atoms): 89 s on 16 vCPUs (Intel Xeon).", "LAK Fermi sheets at 295 K, with their orbits in a magnetic field, in our DFT code, in which at least one calculation stopped for want of memory: 146 s on 16 vCPUs (Intel Xeon).", "LAK Fermi sheets at 295 K, with their orbits in a magnetic field, in our DFT code (18 atoms): 164 s on 16 vCPUs (Intel Xeon).", "HSE06 Fermi sheets at 295 K, with their orbits in a magnetic field, in our DFT code, in which at least one calculation stopped for want of memory: 376 s on 16 vCPUs (Intel Xeon).", "HSE06 Fermi sheets at 295 K, with their orbits in a magnetic field, in our DFT code (18 atoms): 573 s on 16 vCPUs (Intel Xeon).", "r²SCAN with spin–orbit coupling Fermi sheets at 295 K, with their orbits in a magnetic field, in our DFT code, in which at least one calculation stopped for want of memory: 777 s on 16 vCPUs (Intel Xeon).", "r²SCAN with spin–orbit coupling Fermi sheets at 295 K, with their orbits in a magnetic field, in our DFT code (18 atoms): 171 s on 16 vCPUs (AMD EPYC).", "r²SCAN Fermi sheets at 295 K, for the sum over their triangles, in our DFT code (18 atoms): 672 s on 16 vCPUs (AMD EPYC).", "PBEsol Fermi sheets at 295 K, for the sum over their triangles, in our DFT code (18 atoms): 53 s on 16 vCPUs (AMD EPYC).", "LAK Fermi sheets at 295 K, for the sum over their triangles, in our DFT code, 2 runs (18 atoms): 145 to 495 s each on 16 vCPUs (AMD EPYC, Intel Xeon).", "HSE06 Fermi sheets at 295 K, for the sum over their triangles, in our DFT code (18 atoms): 117 s on 16 vCPUs (AMD EPYC).", "r²SCAN with spin–orbit coupling Fermi sheets at 295 K, for the sum over their triangles, in our DFT code, in which at least one calculation stopped for want of memory, 2 runs: 249 to 271 s each on 16 vCPUs (AMD EPYC, Intel Xeon).", "r²SCAN with spin–orbit coupling Fermi sheets at 295 K, for the sum over their triangles, in our DFT code, 2 runs (18 atoms): 833 to 1,510 s each on 32 vCPUs (Intel Xeon)."]}